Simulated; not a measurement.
{"formula": "Sr2SnO2Se2", "space_group": "C2/m", "property": "lattice thermal conductivity", "of": {"temperature_K": 600}, "method": {"name": "the phonons' Boltzmann equation with three-phonon, four-phonon and isotope scattering, and wave-like tunnelling between branches, on forces from r²SCAN", "program": "The DFT code, phono3py 4.13 and FourPhonon 1.3, with our own scripts for the force constants", "known_error": "In our test of r²SCAN near 300 K on 7 crystals with such strongly damped phonons, it was typically a factor of 1.4 from the measured value, and mostly too low."}, "notes": ["The crystal is taken as perfectly ordered, and any mixing of its elements on one kind of site, as in a solid solution, would usually lower the conductivity, and greatly if their masses differ widely.", "The conductivity is a mean over directions, for the perfect lattice as it is at 0 K, whether or not that survives to this temperature.", "The force constants were fitted to the forces in 206 randomly displaced supercells, with Born charges found by perturbation theory with r²SCAN.", "The strongest bonds set the cubic forces' share, which says little of a loosely held atom.", "The carriers' medians are weighted by the heat that each mode carries, and that of the free path needn't be the product of the other two. These medians follow whichever modes still carry the heat, so more scattering can raise them.", "Branches are counted from the lowest at each wavevector.", "The phonons' mesh has 1,710 wavevectors, and a listed mode's share of the heat is that of all its equivalent wavevectors together. The modes nearest Γ also stand for the longer waves that the mesh misses, so their shares, and those of the lowest frequencies, depend on the mesh. The four-phonon rates are sampled at random, so the lifetime and share of a mode that is scattered mostly that way can be far off.", "Tunnelling between branches is in the conductivity, and is left out of the shares of the heat and of the medians.", "Wavevectors q are in the reciprocal axes of the conventional cell.", "The values leave out spin–orbit coupling.", "The remaining notes are on the crystal's structure and ground state.", "The gap in r²SCAN is typically 20 to 30% too narrow, by our tests."], "caution": "Some of these results are doubtful; see the notes after them.", "structure": {"cell": {"a": 12.192, "b": 3.949, "c": 7.311, "beta": 121.05}, "sites": [["Sr", "4i", 0.1924, 0, 0.7427], ["Sn", "2a", 0, 0, 0], ["O", "4i", 0.1818, 0, 0.0746], ["Se", "4i", 0.4458, 0, 0.6969]], "relaxed_in": "r²SCAN", "starting_structure": "a calculated one from the Alexandria database"}, "values": {"conductivity_W_per_m_K": 1.7, "conductivity_by_axis_W_per_m_K": {"a": 1.9, "b": 2.1, "c": 1.4}, "principal_conductivities_W_per_m_K": [1.2, 1.9, 2.1], "isotopically_pure_conductivity_W_per_m_K": 1.7, "conductivity_in_100_nm_grains_W_per_m_K": 1.4, "conductivity_by_axis_within_one_100_nm_grain_W_per_m_K": {"a": 1.6, "b": 1.9, "c": 1.1}, "frequency_below_which_heat_is_carried_in_100_nm_grains_cm-1": {"50%": 63, "90%": 363}, "percent_of_heat_by_the_lowest_three_branches_in_100_nm_grains": 62, "lattice_thermal_diffusivity_mm2_per_s": 0.93, "isochoric_heat_capacity_MJ_per_m3_K": 1.87, "heat_carriers": {"median_free_path_nm": 8.8, "median_speed_km_per_s": 2.2, "median_lifetime_ps": 3.8, "percent_of_heat_capacity_that_carries_half_the_heat": 1.8}, "frequency_below_which_heat_is_carried_cm-1": {"50%": 52, "90%": 353}, "percent_of_heat_by_frequency_cm-1": {"0 to 50": 48, "50 to 100": 25, "100 to 150": 12, "150 to 200": 3, "200 to 250": 0, "250 to 300": 0, "300 to 350": 2, "350 to 400": 6, "over 400": 4}, "percent_of_heat_by_branch": {"1": 15, "2": 29, "3": 25, "4": 3, "5": 2, "6": 2, "7 to 21": 25}, "modes_that_carry_the_most_heat": [{"branch": 2, "at": "q = (0, 0, 1/9)", "equivalent_wavevectors": 2, "frequency_cm-1": 15, "speed_km_per_s": 2.5, "lifetime_ps": 160, "percent_of_heat": 4.1}, {"branch": 3, "at": "q = (1/5, 0, −1/9)", "equivalent_wavevectors": 2, "frequency_cm-1": 29, "speed_km_per_s": 4.7, "lifetime_ps": 22, "percent_of_heat": 2.0}, {"branch": 2, "at": "q = (0, 1/19, 1/9)", "equivalent_wavevectors": 4, "frequency_cm-1": 20, "speed_km_per_s": 2.6, "lifetime_ps": 36, "percent_of_heat": 1.6}, {"branch": 3, "at": "q = (1/5, 1/19, −1/9)", "equivalent_wavevectors": 4, "frequency_cm-1": 32, "speed_km_per_s": 4.3, "lifetime_ps": 13, "percent_of_heat": 1.6}, {"branch": 3, "at": "q = (0, 1/19, 0)", "equivalent_wavevectors": 2, "frequency_cm-1": 21, "speed_km_per_s": 4.6, "lifetime_ps": 24, "percent_of_heat": 1.5}, {"branch": 3, "at": "q = (1/5, 0, 0)", "equivalent_wavevectors": 2, "frequency_cm-1": 28, "speed_km_per_s": 4.3, "lifetime_ps": 19, "percent_of_heat": 1.5}, {"branch": 1, "at": "q = (0, 1/19, 1/9)", "equivalent_wavevectors": 4, "frequency_cm-1": 18, "speed_km_per_s": 2.3, "lifetime_ps": 40, "percent_of_heat": 1.4}, {"branch": 2, "at": "q = (1/5, 1/19, −1/9)", "equivalent_wavevectors": 4, "frequency_cm-1": 21, "speed_km_per_s": 2.9, "lifetime_ps": 20, "percent_of_heat": 1.2}], "heat_capacity_weighted_anharmonic_linewidth_percent_of_frequency": 4.8, "cubic_forces_at_classical_thermal_displacements_percent_of_harmonic": 26, "four_phonon_percent_of_heat_carrying_phonons_scattering": 19, "tunnelling_percent_of_conductivity": 11}, "ground_state": {"method": "r²SCAN", "program": "dft", "energy_above_hull_meV_per_atom": 62, "magnetic_order": "none"}, "notes_on_the_results": {"notes": ["The direction of the lowest principal value lies 5° from the normal to a and b.", "The conductivity would be 31% higher without four-phonon scattering, and 1% lower in the relaxation-time approximation.", "Our own correction for the longest sound waves, which phono3py's mesh samples poorly, gives 9% of the conductivity.", "The grains' walls are taken to scatter every phonon. The conductivity in grains includes 0.20 W/(m K) of tunnelling, which was calculated again with the walls' scattering added to the modes' widths. The values by axis within one grain include tunnelling.", "Tunnelling isn't calculated again for the mean values without four-phonon scattering and with one isotope of each element, but is held at 0.19 W/(m K).", "By the fitted force constants, the lowest optical mode at Γ is 84 cm⁻¹, moving the atoms mostly along b, with 70% of its kinetic energy on Sn and 25% on Sr; and the lowest mode of the waves that double the cell, at q = (0, 0, 1/2), is 32 cm⁻¹, moving the atoms mostly along b, with 36% of its kinetic energy on Sr, 32% on Se and 25% on Sn. Under 40 cm⁻¹ the fit can be off by tens of cm⁻¹, and can hide a weak instability. A mode can be low because its atoms are heavy, so these shares needn't show which atom is held most loosely.", "At 600 K its phonons are strongly damped. Heat then also shifts their frequencies, which is left out, and can change the value by a third or more.", "A separate calculation of its harmonic spectrum, by frozen waves, found no imaginary mode at its own wavevectors."]}, "run_times": {"this_property": ["Drawing of randomly displaced supercells: 2 s on 4 vCPUs (Intel Xeon).", "r²SCAN single point, 210 runs: from 6 s (28 atoms, 4 k-points) to 63 s (35 atoms, 9 k-points) on 4 vCPUs, summing to 79 min.", "r²SCAN DFPT permittivity and Born charges with their ground state (7 atoms, 108 k-points, further k-points of its own for the field's response): 61 s on 16 vCPUs (Intel Xeon).", "phono3py and FourPhonon, phonon Boltzmann transport with three-phonon scattering and randomly sampled four-phonon processes, after a fit of force constants to given forces (7 atoms, 1,710 three-phonon q-points): 7.7 min on 16 vCPUs (AMD EPYC).", "Together these used 7.6 vCPU-hours."]}}